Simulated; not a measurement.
{"formula": "Zn8Se7S", "space_group": "F-43m", "property": "core-level shift in X-ray photoemission", "of": {"line": "Zn 2p", "reference": "zinc, in space group 194"}, "method": {"name": "r²SCAN without spin–orbit coupling, with a core electron taken out of one atom in a supercell of 64 atoms, and the valence electrons relaxed (ΔSCF). Our own script subtracts the reference crystal's result", "program": "VASP 6.6.1, with our DFT code and pydefect 0.10.1 for a charged supercell's images", "known_error": "In our tests on 31 lines of mostly covalent crystals with a gap and no oxygen or halogen, it missed the measured shifts by 0.3 eV on average, usually too high, and by about 0.9 in diamond, AlN and ZnS, while in ionic oxides most shifts were about 1 eV too high."}, "notes": ["The hole leaves the supercell charged. The screening part includes a correction of +0.29 eV for its periodic images, with the electrons' permittivity of 6.3 that our DFT code gives in r²SCAN.", "Counted from the valence band's top, as the known error's measurements of such crystals are too, a shift tells as much of that top as of the atom's charge. Counted from the Fermi level, as most spectra are, the line would lie higher by up to that top's real distance from the conduction band. The top is r²SCAN's, whose error differs between kinds of state, so a small shift between two crystals with unlike tops may be the functional's.", "The sites of Zn are numbered as the structure lists them, and a value without a site is the mean over its atoms.", "A positive shift is a higher binding energy than the reference's. The initial-state part is from the level's depth in the ground state, and the screening part is positive where the hole is screened less well than in the reference. Satellites, vibrations and surfaces are left out.", "The level's depth is from the crystal's own cell, and the screening part from two runs of the supercell with the same settings, with the hole and without. There the hole's atom is a species of its own, and the others may have softer PAW files.", "The reference was calculated at its measured structure.", "The remaining notes are on the crystal's structure and ground state.", "The gap in r²SCAN is typically 20 to 30% too narrow, by our tests."], "values": {"binding_energy_from_the_valence_band_top_eV": 1021.19, "binding_energy_shift_eV": -0.61, "initial_state_part_eV": -1.76, "screening_part_eV": 1.15, "binding_energy_from_the_valence_band_top_by_site_eV": {"Zn1": 1021.14, "Zn2": 1021.25}, "binding_energy_shift_by_site_eV": {"Zn1": -0.66, "Zn2": -0.55}, "initial_state_part_by_site_eV": {"Zn1": -1.79, "Zn2": -1.72}, "screening_part_by_site_eV": {"Zn1": 1.12, "Zn2": 1.17}, "counted_from": "the valence band's top", "reference_counted_from": "the Fermi level"}, "structure": {"cell": {"a": 11.264}, "sites": [["Zn", "16e", 0.1252, 0.1252, 0.1252], ["Zn", "16e", 0.6216, 0.6216, 0.6216], ["Se", "4a", 0, 0, 0], ["Se", "24g", 0.5006, 0.25, 0.25], ["S", "4b", 0.5, 0.5, 0.5]], "relaxed_in": "r²SCAN", "starting_structure": "an ordered model of a disordered alloy, made by putting other elements into a structure from the Materials Project or the Crystallography Open Database and relaxing it with the learned potential PET-OMat"}, "ground_state": {"method": "r²SCAN", "program": "our DFT code", "energy_above_hull_meV_per_atom": 5, "magnetic_order": "none"}, "run_times": {"this_property": ["Our DFT code, r²SCAN DFPT permittivity and Born charges with their ground state (16 atoms, 4×4×4 k-mesh, further k-points of its own for the field's response): 31 s on 16 vCPUs (AMD EPYC).", "pydefect, image-charge correction: 2 s on 4 vCPUs (AMD EPYC).", "Its runs, timed or not, include those on its reference."]}}